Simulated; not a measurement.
{"formula": "VMo2O6", "space_group": "P4_2/mnm", "property": "magnetic moments under pressure", "method": {"name": "r²SCAN+U (U = 1 eV on V and 2.7 eV on Mo), from cells of slightly less and more volume with the shape and atoms relaxed, at 0 K", "program": "dft", "known_error": "In our tests of r²SCAN on three strongly magnetic metals, the net moment's fall with pressure was within 12% of the measured one in two of them, but three times too small in YFe₂, and in 29 crystals whose d ln m/d ln V was 1 or more, another meta-GGA found no magnetic order in half, and typically differed by a factor of two in the rest."}, "notes": ["The remaining notes are on the crystal's structure and ground state.", "r²SCAN+U can choose the wrong magnetic order, or give one to a crystal that really has none.", "A U can give moments to a compound with one d electron that really has none, as it does the metal SrVO₃, and VO₂, whose ions really pair."], "caution": "Some of these results are doubtful; see the notes after them.", "structure": {"cell": {"a": 4.587, "c": 9.382}, "sites": [["V", "2a", 0, 0, 0], ["Mo", "4e", 0, 0, 0.333], ["O", "4f", 0.2933, 0.2933, 0], ["O", "8j", 0.3047, 0.3047, 0.3365]], "relaxed_in": "r²SCAN+U (U = 1 eV on V and 2.7 eV on Mo)", "starting_structure": "a calculated one from the Alexandria database"}, "values": {"log_moment_slope_with_log_volume": 0.28, "hydrostatic_bulk_modulus_GPa": 246}, "ground_state": {"method": "r²SCAN+U", "program": "dft", "energy_above_hull_meV_per_atom": 14, "magnetic_order": "ferromagnetic"}, "notes_on_the_results": {"notes": ["With 2% less and more volume (steps of 0.02 in ln V), and the shape and atoms relaxed, in the same magnetic order, the pressure changes by +5.12 and −4.70 GPa, which is a bulk modulus of 246 GPa. Each 1% of volume changes a by 0.37% and c by 0.25%.", "The integral of the spin density's size, which is 0.66 μB per atom, changes by −0.67% when squeezed and by +0.44% when stretched, so d ln m/d ln V is 0.28. The net moment doesn't change.", "Its elastic constants didn't settle whether the structure is mechanically stable, and these results are for it with its symmetry kept.", "The remaining notes are on the crystal's structure and ground state.", "The gap depends on the magnetic order: on the k-points of the final runs in r²SCAN+U, an order with opposed spins at +17.0 meV per V or Mo atom has a gap of about 0.4 eV, where the given order has none.", "The crystal comes out as a metal with its U, which suits insulators: a U favours moments, and an order of charges or orbitals that would open a gap can be missed.", "A U works against bonds between atoms of Mo or W, and favours moments in their place: in our tests with r²SCAN, it removed the pairs of MoO₂'s measured structure, and took the real La₂Mo₂O₇ from 9 to 67 meV per atom above the hull. Here such atoms have moments and lie near enough to bond, so those moments, the structure and any gap may be false, and the crystal may seem more stable than it is."]}, "run_times": {"this_property": ["r²SCAN+U relaxation in a fixed cell, 5 runs (18 atoms, 432 k-points, spin-polarised): from 31 s to 36 s (both of those: 3 steps) on 16 vCPUs (AMD EPYC), summing to 2.8 min."]}}